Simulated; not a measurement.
{"film": "amorphous Ga–Zn oxide (Ga:Zn = 1:1)", "defect": "two H in an oxygen vacancy", "method": "Plane-wave PAW DFT in VASP 6.6.1, with the potentials In_d, Ga_d_GW, Zn, O and H, at 450 eV, in a periodic amorphous cell of about 72 metal atoms, made self-consistent at the one k-point (¼, ¼, ¼). Each run begins with a rough one in PBEsol, which in a charged cell gives a BRMIX warning, as it starts from neutral atoms. Every run is a single point at a structure that r²SCAN relaxed in our DFT code, in a cell that a learned potential had quenched. A defect's structure is a minimum from a search about one site. It needn't be the lowest there, nor its charge the stable one. The cell has one defect for about 100 O, and a uniform background cancels any charge. Its O are matched to the perfect film's by the least movement, which also names any vacant site, and a distance from the defect is from the nearest of that site and its H. r²SCAN and LAK are meta-GGAs, and HSE06 is a screened hybrid. A quadrupole coupling, as NMR sees it, is C_Q = eQV_zz/h, where V_zz is the largest principal value in size of the electric field gradient at the nucleus, with the atoms at rest and no spin. η is that tensor's asymmetry, from 0 to 1, and near 1 the sign of C_Q means little. Q is 2.85783 for ²H, −25.58 for ¹⁷O, 772 for ¹¹⁵In, 107 for ⁷¹Ga and 122 for ⁶⁷Zn, in mb (Pyykkö, Mol. Phys. 116, 1328, 2018), the last good to 8%. The cores are frozen, so their polarisation is left out. The atoms described are any H, any hydroxyl's O, the nearest metal to any H on metal and, where electrons are trapped, the nearby metal or pair of metals whose spheres gain most s electrons in r²SCAN. Beside an H, those must also match the metals that hold the electrons in our DFT code. If that leaves no O or no metal, the most changed one is added, which is that within 4 Å whose 1s level the defect moves most, up or down. In, Ga and Zn count as bonded to O within 2.65, 2.35 and 2.5 Å, and to H within 2.45, 2.2 and 2.25, and H to O within 1.3.", "film's_making": "The film is modelled by 8 cubic, periodic and stoichiometric cells of 162 atoms, with no surface and no hydrogen of their own. A learned potential cooled each from a melt, at 10 K/ps from 1,900 to 700 K, at no pressure. r²SCAN relaxed the cells to zero pressure, though a cube keeps a shear stress of about 1 GPa, and aged them: it put a vacancy (neutral, and +2) or a proton at each O, or a hydride beside each metal atom, relaxed, undid that and relaxed again, and kept any form that was over 0.04 eV lower with no O–O or metal–metal bond. A wider search can still find lower ones. A sputtered or ALD film isn't made so, and its structure may differ.", "known_errors": "Against PySCF's r²SCAN with all electrons in 11 small molecules, the gradients at In, Ga and Zn were on average 10 to 12% too small with the usual potentials, and 2 to 4% with semicore ones, which free the next s and p shells. With either they were about 4% too small at O, and 3% too large at H. In four cells of amorphous InGaZnO₄, semicore potentials raised In's by 10%, Ga's by 9% and Zn's by 4%. No value here is corrected for that. In five defects' cells with the usual potentials, a cutoff of 600 eV or four k-points moved an element's in r²SCAN by under 1% on average. No larger cell was tried, and no second code has repeated a film.", "lab_check": "Against seven measured couplings of Zn, Ga and O in crystalline oxides and hydroxides, r²SCAN's median miss was 20%, which misses our bar of 15%, LAK's 20% and HSE06's 18%. r²SCAN's were 20 to 26% too small at three Ga, 43% at the one Zn, and up to 17% too large at three O. With semicore potentials, which we tried afterwards, its median miss was 18%. We found none at In or H, or in a film.", "series": "Quadrupole couplings: pairs of H in oxygen vacancies in amorphous Ga–Zn oxide (Ga:Zn = 1:1)", "cell": {"name": "cell 5, site 101", "atoms_with_no_defect": "Ga36 Zn36 O90", "side_Å": 12.7, "film's_density_g/cm³": 5.17}, "charge": "+2", "hydrogen_is": "one H on metal and a hydroxyl", "metals_about_the_vacant_site_in_the_perfect_film": "Ga2Zn", "atoms_within_4_Å_of_the_defect_or_described_below,_by_their_numbers_in_this_cell,_xyz_in_Å": "the vacant site: -0.14 0.21 -0.33; H 161: 0.00 0.00 0.00; H 162: 2.22 -2.24 0.47; O 120: 1.54 -2.88 0.22; Ga 26: 0.00 1.14 1.21; Zn 70: -1.44 -0.88 -0.36; Ga 17: 1.63 -4.32 1.41; O 109: 3.88 -2.40 2.36; Zn 60: 1.54 -3.40 -1.76; O 81: -1.59 -0.44 -2.44; O 119: -2.80 0.58 -0.22; O 114: -0.99 0.51 2.60; O 156: -1.14 2.61 0.94; O 135: 1.66 1.72 1.62; O 137: 4.95 -1.22 -0.27; Ga 23: 0.08 -0.44 -3.28; O 93: 0.97 1.25 -3.03; Ga 35: -2.61 1.14 -2.01; Ga 30: 5.33 -2.21 1.24; O 129: -1.71 -2.71 -0.46; O 76: 3.35 -3.51 -2.35; O 96: 1.01 3.40 -0.70; O 132: 2.89 -5.56 0.99; Zn 68: 3.63 -0.67 3.17; O 107: 1.92 -4.23 3.25; Zn 47: 4.64 -2.08 -1.99; Ga 18: -2.91 2.04 0.96; O 75: -0.53 -2.51 2.76; O 149: -1.77 2.73 -2.31; O 131: 1.25 -1.79 -3.01; O 150: -0.17 -4.97 1.21; Zn 63: 0.46 3.19 -2.50; Zn 43: 2.64 2.75 0.15; Ga 3: -1.41 -1.06 3.42; Ga 24: 4.84 0.56 0.15; O 158: 0.92 -5.24 -1.57; O 118: 4.36 0.63 1.91; Zn 44: -1.41 -3.42 1.34; Zn 67: 4.69 -5.18 1.42; Zn 53: 3.74 -3.93 3.72; Zn 71: 2.96 1.01 -2.68", "about_this_form": ["The film doesn't go back once this defect is undone, so its changes include a lasting rearrangement."], "nuclei": [{"nucleus": "²H of atom 161", "is": "an H on metal", "neighbours_(and_how_many_O_each_metal_has)": "Ga at 1.66 Å (3 O), Zn at 1.73 Å (3 O); nearest O at 2.83 and 2.86 Å", "C_Q_MHz": {"r²SCAN": 0.066, "LAK": 0.068, "HSE06": 0.068}, "η": {"r²SCAN": 0.43, "LAK": 0.42, "HSE06": 0.43}}, {"nucleus": "²H of atom 162", "is": "a hydroxyl's H", "neighbours_(and_how_many_O_each_metal_has)": "nearest O at 0.967 and 2.52 Å; its O has Ga at 1.87 Å (4 O), Zn at 2.04 Å (4 O)", "C_Q_MHz": {"r²SCAN": 0.3, "LAK": 0.301, "HSE06": 0.302}, "η": {"r²SCAN": 0.06, "LAK": 0.06, "HSE06": 0.06}}, {"nucleus": "¹⁷O of atom 120", "is": "a hydroxyl's O", "neighbours_(and_how_many_O_each_metal_has)": "Ga at 1.87 Å (4 O), Zn at 2.04 Å (4 O); H at 0.967 Å", "from_the_defect_Å": 0.97, "in_the_perfect_film": "Ga at 1.83 Å (4 O), Zn at 1.90 Å (3 O), Zn at 1.96 Å (4 O)", "moved_from_there_Å": 0.24, "in_the_perfect_film_in_r²SCAN": {"C_Q_MHz": -4.94, "η": 0.97}, "C_Q_MHz": {"r²SCAN": 7.1, "LAK": 6.93, "HSE06": 7.19}, "η": {"r²SCAN": 0.87, "LAK": 0.95, "HSE06": 0.86}}, {"nucleus": "⁷¹Ga of atom 26", "is": "the nearest metal to an H on metal", "neighbours": "O at 1.81, 1.82 and 1.88 Å; H at 1.66 Å; nearest metal Zn at 2.93 Å", "from_the_defect_Å": 1.66, "in_the_perfect_film": "O at 1.82, 1.82, 1.84 and 1.89 Å; nearest metal Ga at 3.03 Å", "moved_from_there_Å": 0.12, "in_the_perfect_film_in_r²SCAN": {"C_Q_MHz": 14.4, "η": 0.64}, "C_Q_MHz": {"r²SCAN": -14.2, "LAK": -14.3, "HSE06": -15.0}, "η": {"r²SCAN": 0.43, "LAK": 0.43, "HSE06": 0.39}}], "other_atoms_within_4_Å": {"columns": "the atom (and its neighbours), its distance from the defect in Å, C_Q in MHz in the perfect film in r²SCAN, the same here in r²SCAN, LAK and HSE06, and η here in r²SCAN", "rows": ["Zn 70 (3 O and 1 H, was 3 O) 1.69 49.3 -30.8 -31.0 -32.4 0.54", "Ga 17 (4 O) 2.36 -21.3 18.3 18.1 19.0 0.47", "O 109 (GaZn2) 2.52 4.52 3.94 3.69 4.04 0.44", "Zn 60 (4 O) 2.59 22.1 -14.1 -14.3 -14.8 0.82", "O 81 (Ga3Zn, was Ga3) 2.64 5.40 2.82 2.71 2.95 0.10", "O 119 (Ga2Zn2, was Ga2Zn) 2.68 5.32 2.59 2.52 2.65 0.63", "O 114 (Ga2Zn) 2.83 5.23 4.83 4.50 5.00 0.79", "O 156 (Ga3) 2.89 4.73 5.22 4.89 5.42 0.17", "O 135 (Ga2Zn) 2.89 5.46 5.65 5.26 5.86 0.32", "O 137 (Ga2Zn) 3.01 5.36 4.93 4.48 5.16 0.09", "Ga 23 (4 O) 3.03 -19.7 -17.8 -17.8 -18.5 0.19", "O 93 (GaZn3, was Zn3) 3.10 2.61 -2.51 -2.39 -2.60 0.79", "Ga 35 (4 O) 3.13 12.5 -22.5 -22.6 -23.7 0.72", "Ga 30 (4 O) 3.20 -11.1 -9.4 -9.4 -9.7 0.85", "O 129 (GaZn2) 3.24 -4.35 -3.58 -3.47 -3.65 0.88", "O 76 (GaZn2) 3.28 4.24 4.11 3.77 4.30 0.87", "O 96 (GaZn2) 3.41 4.89 5.14 4.70 5.33 0.41", "O 132 (GaZn2) 3.42 4.91 4.37 4.11 4.50 0.51", "Zn 68 (4 O) 3.44 21.3 19.8 20.2 20.3 0.56", "O 107 (GaZn2) 3.44 4.73 4.12 3.86 4.29 0.75", "Zn 47 (4 O) 3.44 23.9 22.9 23.2 23.1 0.39", "Ga 18 (4 O) 3.57 -18.7 -18.5 -18.5 -19.3 0.78", "O 75 (GaZn2) 3.60 3.96 4.62 4.21 4.80 0.03", "O 149 (GaZn3) 3.60 -3.51 -3.36 -3.24 -3.51 0.85", "O 131 (Ga2Zn) 3.62 5.69 6.18 5.81 6.37 0.15", "O 150 (Ga2Zn2) 3.71 2.70 2.84 2.78 2.93 0.18", "Zn 63 (4 O) 3.74 29.4 28.5 29.1 29.1 0.43", "Zn 43 (4 O) 3.80 14.1 15.1 15.2 15.3 0.15", "Ga 3 (4 O) 3.85 11.2 10.6 10.7 11.0 0.72", "Ga 24 (4 O) 3.85 8.2 8.2 8.3 8.7 0.92", "O 158 (GaZn2) 3.85 4.46 4.83 4.54 4.97 0.56", "O 118 (GaZn2) 3.86 5.31 5.27 4.95 5.41 0.60", "Zn 44 (4 O) 3.91 20.2 -20.0 -20.2 -20.8 0.54", "Zn 67 (4 O) 3.95 26.1 21.9 22.2 22.2 0.61", "Zn 53 (4 O, was 3 O) 3.96 40.6 -28.9 -29.2 -30.2 0.81", "Zn 71 (4 O) 3.97 -18.3 15.3 15.7 15.9 0.87"]}, "run_times": ["r²SCAN ground state, with core levels and field gradients, in VASP, 2 runs (162 to 163 atoms): 664 to 818 s each on 16 vCPUs (AMD EPYC).", "LAK ground state, with core levels and field gradients, in VASP (163 atoms): 430 s on 16 vCPUs (Intel Xeon).", "HSE06 ground state, with core levels and field gradients, in VASP (163 atoms): 3,040 s on 16 vCPUs (AMD EPYC)."]}